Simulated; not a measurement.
{"formula": "CsPuF3", "space_group": "C2/m", "property": "refractive index and optical absorption", "method": {"name": "r²SCAN by independent particles, moved to HSE06's gap, without excitons, local fields, phonons or spin–orbit coupling", "program": "dft", "known_error": "We have no test on magnets, and in our tests on 54 other crystals with direct gaps over 1.2 eV, it missed the refractive index measured below the gap by 3% on average."}, "notes": ["In a magnet one shift for all transitions is crude, and those within an ion's own shell, which colour many such crystals, are missing. With Pu, spin–orbit coupling could lower the edge by anything from almost nothing to about 1.2 eV, and no value from this spectrum is corrected for that. If p, d or f levels of Pu form a band edge, spin–orbit coupling mixes them, which can brighten a weak or forbidden transition, though not one that parity forbids, and can shrink the spread between polarisations. r²SCAN misplaces the f levels of Pu, so the transitions from or to them are unreliable.", "Spin–orbit coupling, which is left out, splits a partly filled f shell, and may change the gap and this spectrum markedly.", "The onsets share the error of HSE06's gap. We have no test on such magnets, and in our tests on four magnetic dioxides of actinides HSE06 missed the measured gap by 0.3 eV on average.", "The remaining notes are on the crystal's structure and ground state.", "A partly filled 5f shell has several states in r²SCAN, and a calculation can end in one that is up to 0.1 eV per atom above the lowest, with another gap and another ranking of the magnetic orders. An order of the 5f electrons can distort a crystal far more here than it really does: in our tests it strained a cubic one by 3.5%.", "r²SCAN puts the filled 5f levels of plutonium too high and the empty ones too low, so the real gap may be much wider than r²SCAN's, as it was by 1.5 to 2 eV in our tests of three dioxides.", "With spin–orbit coupling a gap in r²SCAN is usually too narrow, so it needn't be nearer the real one than the gap without.", "r²SCAN can choose the wrong magnetic order, or give one to a crystal that really has none."], "caution": "The crystal's structure or ground state is in some doubt; see the notes after the results.", "structure": {"cell": {"a": 10.964, "b": 6.371, "c": 7.325, "beta": 117.48}, "sites": [["Cs", "4i", 0.1278, 0, 0.3791], ["Pu", "4i", 0.3614, 0, 0.0398], ["F", "4i", 0.4062, 0, 0.728], ["F", "8j", 0.1899, 0.239, 0.7838]], "relaxed_in": "r²SCAN", "starting_structure": "a calculated one from the Alexandria database"}, "values": {"refractive_index_at_long_wavelengths": 2.22, "electronic_permittivity": 5.1, "refractive_index_at_589_nm": 1.51, "refractive_index_at_589_nm_by_polarisation": {"at 15° from a": 1.43, "along b": 1.33, "at 42° from c": 1.76}, "birefringence_at_long_wavelengths": 1.019, "birefringence_at_589_nm": 0.428, "abbe_number": null, "onset_of_direct_absorption_at_1_per_μm_eV": 0.87, "onset_above_band_gap_eV": 0.02, "onset_of_direct_absorption_at_10_per_μm_eV": 1.25, "direct_absorption_at_589_nm_per_μm": 20, "efficiency_of_an_ideal_solar_cell_0.5_μm_thick_by_direct_absorption_percent": 26.9}, "ground_state": {"method": "r²SCAN", "program": "dft", "energy_above_hull_meV_per_atom": 99, "magnetic_order": "antiferromagnetic", "kind_of_order_is_decided_in_this_method": false}, "notes_on_the_results": {"notes": ["Every transition is moved up by 0.39 eV, which makes the least direct gap 0.85 eV, as in HSE06. That is also its band gap.", "The transition across r²SCAN's least direct gap is forbidden or nearly so: its Kane energy 2|p|²/m is under 0.01 eV. No transition at that point up to 3.0 eV higher has a mean Kane energy of 1 eV.", "Some polarisation reaches 1 per μm at 0.86 eV, and at 1.74 eV all of them do, a spread of 0.88 eV. The first polarisation lies at 5° from a and the last nearly perpendicular to the ab plane, 79° apart.", "Up to 8 eV, the mean ε₂, smoothed by 0.1 eV, has peaks of 6.0 at 1.5 eV, 0.88 at 5.1 eV and 0.75 at 7.8 eV.", "Light of 589 nm lies above the direct gap, so the index there is the real part of a complex one, which we haven't tested and which can change fast with the wavelength. The mean index doesn't rise from 656 nm to 486, where it is 1.61 and 1.43, so it has no Abbe number.", "The mean indices, the absorption, its onsets and the efficiency are from n and k averaged over the three principal polarisations, whose permittivities are the eigenvalues of the complex tensor. The electronic permittivity is the mean of those eigenvalues in the static limit, and so needn't be the mean index squared. At 589 nm the three polarisations have indices of 1.33, 1.49 and 1.71, and coefficients 4πk/λ of 28, 30 and 2.8 per μm. The principal polarisations aren't all linear here, so their indices differ from those of linear ones, which give the birefringence. The onsets that are given for single polarisations are for linear ones, which needn't be these. Where the polarisations differ much, a real film or powder can be far from their mean, depending on its grains' size and orientation. Strong transitions at lower photon energies push at least one polarisation's ε₁ near or below zero there. Local fields and those transitions' lifetimes would move and weaken that resonance, so the values at this wavelength are only rough.", "Sunlight (AM1.5G) offers 52.4 mA/cm² above the band gap of 0.85 eV, of which a film 500 nm thick on a mirror, with no reflection at its front, absorbs 52.1. With only the radiative loss of a perfect absorber with that gap, a film's efficiency would be 26.9%.", "The remaining notes are on the crystal's structure and ground state.", "The crystal's relaxation began in space group R-3m with 10 atoms in the primitive cell, and didn't keep that symmetry.", "The ground state's moments on plutonium are the spins alone, without the orbital moments that spin–orbit coupling brings. The real moments on plutonium, and their order, may be quite different, or they may vanish.", "The magnetic order is undecided, since the states that were compared may fill their orbitals differently."]}, "run_times": {"this_property": ["HSE06 single point with band energies (20 atoms, 24 k-points, bands at 5 k-points, spin-polarised): 11 min on 16 vCPUs (Intel Xeon).", "PBEsol+U single point, 2 runs (20 atoms, 9 k-points, spin-polarised): 61 to 68 s each on 4 vCPUs (Intel Xeon).", "PBEsol+U search for the lowest filling of the orbitals (20 atoms, 9 k-points, spin-polarised, light settings): 8.4 min on 4 vCPUs (Intel Xeon).", "HSE06 single point (20 atoms, 24 k-points, spin-polarised): 9.8 min on 16 vCPUs (Intel Xeon).", "r²SCAN single point with independent-particle optics, 2 runs (20 atoms, 98 k-points, spin-polarised): 46 s (1 k-point for the optics, 73 empty bands) and 23 min (133 empty bands, k·p interpolation between the k-points) on 16 vCPUs (Intel Xeon).", "Together these used 13 vCPU-hours."]}}